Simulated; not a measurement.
{"formula": "ZrTi3Ir4", "space_group": "P4/mmm", "property": "magnetic ground state among collinear orders", "method": {"name": "r²SCAN", "program": "dft", "known_error": "On metals with no moment on V to Ni or in an f shell in our tests, it told rightly whether a magnet has a net moment or is an antiferromagnet in 4 of 7, gave moments to 7 of 18 that have no magnetic order, and made weak magnets' moments several times too large. Its competing phases and elements may have used any of our builds. Put on one zero, their energies agreed within 0.13 meV per atom in nine of ten, but about one magnetic run in fifty ended in another state."}, "notes": ["The moments are spins alone, and a site's is that within a sphere whose radius is about 0.4 of its atom's shortest bond.", "A label such as Ti2 counts that element's sites, in the structure's order.", "The values with spin–orbit coupling rest on a further run, with no atom moved and the spins started along c. All the others leave it out.", "r²SCAN can give a metal moments that are too large, or that the real one lacks, and can choose the wrong order."], "caution": "Some of these results are doubtful; see the notes after them.", "values": {"magnetic_order": "antiferromagnetic", "kind_of_order_is_decided_in_this_method": true, "net_moment_μB_per_formula_unit": 0.0, "site_moments_μB": {"Ti2": [0.64, -0.64]}, "with_spin_orbit": {"sizes_of_spin_moments_μB": {"Ti": {"from": 0.0, "to": 0.63}}}, "without_it_on_the_same_k_points": {"sizes_of_spin_moments_μB": {"Ti": {"from": 0.0, "to": 0.64}}}, "list_of_orders": [{"order": "the ground state's order (spins opposed in half of the Ti2–Ti2 pairs at 4.20 Å and all at 7.09 Å)", "energy_meV_per_magnetic_atom": -27}, {"order": "spins opposed in half of the Ti2–Ti2 pairs at 4.20 Å and none at 7.09 Å", "energy_meV_per_magnetic_atom": -19.9}, {"order": "spins opposed in none of the Ti2–Ti2 pairs at 4.20 Å and all at 7.09 Å", "energy_meV_per_magnetic_atom": -3.0}, {"order": "parallel spins", "energy_meV_per_magnetic_atom": 0}, {"order": "spins opposed in all of the Ti2–Ti2 pairs at 4.20 Å and all at 7.09 Å (0.5 μB on Ti)", "energy_meV_per_magnetic_atom": 7.3}]}, "structure": {"cell": {"a": 4.2, "c": 7.087}, "sites": [["Zr", "1a", 0, 0, 0], ["Ti", "1b", 0, 0, 0.5], ["Ti", "1c", 0.5, 0.5, 0], ["Ti", "1d", 0.5, 0.5, 0.5], ["Ir", "4i", 0, 0.5, 0.2756]], "relaxed_in": "r²SCAN", "starting_structure": "a calculated one from the Alexandria database"}, "ground_state": {"method": "r²SCAN", "program": "dft", "energy_above_hull_meV_per_atom": 42}, "notes_on_the_results": {"notes": ["By their coarse meshes of k-points, the list's energies can be several meV off.", "Spins are opposed in half of the Ti2–Ti2 pairs at 4.20 Å and in all at 5.94 Å. The spins form alternating (101) layers, 3.6 Å apart.", "This is the lowest state found from seven collinear starts. The list's distances and energies, per magnetic atom, are from rougher runs with fewer k-points, on the structure relaxed from parallel spins. With the full k-points, and relaxed only where that promised a gain, this state lies 27 meV per magnetic atom below parallel spins. Relaxing this order promised next to no gain, so its structure is the one to which the parallel start relaxed. The list leaves out further states, from +11.1 up. The atoms that count as magnetic here are 1/3 of the Ti."]}}